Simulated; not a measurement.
{"material": "amorphous Al₈₀Na₂₀ oxide", "family": "silicate glasses and oxynitrides", "design": {"base": "Al", "second": "Na", "second_percent": 20, "third": null, "third_percent": 0, "fourth": null, "fourth_percent": 0, "nitrogen": 0}, "nominal_atomic_percent": {"Al": 34.78, "Na": 8.7, "O": 56.52}, "method": "One cell of this glass, which learned potentials quenched from the melt and DFT then relaxed. One cell's values scatter about the glass's. Springs kept the hot anions from pairing. So fast a quench leaves more disorder than a real glass has, and the composition may really crystallise or unmix. VASP then calculated the cells in r²SCAN+rVV10 at one k-point, without spin. A cell counts as relaxed if no force is over 0.15 eV/Å. A learned potential proposes how the ions follow a strain or a field, and directions in which it slides are pinned. That can leave one cell's modulus a fifth too high. The moduli are Voigt's averages, an upper bound. Neighbours are counted within 1.32 times the cation's usual distance to its three nearest anions, and their means are over the cations. The mean bond length averages each kind of bond's median. The formation energy is from the elements' crystals and molecules, whose runs had their own cutoff and k-meshes, with no correction. The electrons' responses are plain r²SCAN's. The spectrum is of independent electrons on a finer mesh, with the empty bands raised by HSE06's shift. Tauc's line is fitted where α is 30,000 to 200,000 per cm, and no gap is given where it ends well below the cells' lowest transitions. The index is at 633 nm, from ε∞ in a finite field, with that spectrum's dispersion.", "check_against_measurements": {"summary": "Against measurements on dense films and bulk glasses of oxides and oxynitrides, this method's mean error, and its root-mean-square error in a change, were: density 1% low and 5% (45 cases); Young's modulus 18% low and 21% (29 cases); index 1% high and 3% (34 cases); dielectric constant κ 3% low and 37% (76 cases); Tauc gap 13% low and 23% (31 cases, and 1 with no value). Over amorphous materials of all sorts, they were 1% high and 2% for 50 bond lengths, and 1% high and 13% for 53 coordination numbers. No formation energy or thermal conductivity was compared.", "properties": {"density": {"bar": "met", "least_change_taken_as_resolved": "12%"}, "Young's modulus": {"bar": "missed, with an error in a change of 21% (23% among films), against a bar of 11% and 64% for predicting no change", "least_change_taken_as_resolved": "26%"}, "refractive index": {"bar": "missed, with an error in a change of 4.1% among films, against a bar of 3.5% and 19% for predicting no change", "least_change_taken_as_resolved": "7%"}, "dielectric constant κ": {"bar": "missed, with an error in a change of 37% (45% among films), against a bar of 15% and 90% for predicting no change", "least_change_taken_as_resolved": "57%"}, "Tauc gap": {"bar": "missed, with an error in a change of 23%, against a bar of 9% and 39% for predicting no change", "least_change_taken_as_resolved": "26%"}, "mean bond length": {"bar": "missed, with an error in a change of 2.7% among films, against a bar of 2% and 22% for predicting no change", "least_change_taken_as_resolved": "4%"}, "mean coordination number": {"bar": "missed, with an error in a change of 13% (15% among films), against a bar of 10% and 69% for predicting no change", "least_change_taken_as_resolved": "17%"}}}, "atoms_in_the_cell": {"Al": 35, "Na": 9, "O": 57}, "density_g_per_cm3": 2.885, "youngs_modulus_gpa": 124.45, "mean_coordination": 4.659, "mean_bond_length_angstrom": 1.963, "formation_energy_ev_per_atom": -3.066, "static_dielectric_constant": 8.001, "refractive_index": 1.616, "tauc_gap_ev": 5.321, "bulk_modulus_gpa": 87.635, "shear_modulus_gpa": 49.255, "electronic_dielectric_constant": 2.572, "hse06_gap_between_levels_at_gamma_ev": 4.962, "failures": [], "structure_from_the_learned_potential": {"cubic_cell_side_angstrom": 10.596, "positions_angstrom": {"Al": [[3.783, 7.766, 0.582], [7.796, 6.396, 7.459], [2.791, 10.271, 9.416], [0.353, 6.532, 5.308], [4.859, 4.128, 3.656], [5.792, 9.128, 9.249], [8.678, 0.06, 3.677], [2.463, 1.861, 6.528], [4.032, 10.49, 4.727], [10.012, 1.015, 6.457], [5.516, 5.901, 5.857], [5.928, 6.224, 9.35], [1.273, 9.684, 1.233], [5.478, 6.878, 2.698], [8.52, 2.23, 2.152], [0.131, 9.501, 8.764], [8.195, 7.541, 4.291], [3.372, 7.289, 4.473], [8.87, 7.45, 10.272], [2.571, 4.926, 6.984], [0.069, 6.611, 8.04], [0.45, 7.07, 2.838], [2.242, 5.003, 9.836], [6.508, 1.273, 10.286], [6.831, 8.982, 1.528], [5.161, 0.554, 7.578], [5.046, 3.793, 0.95], [3.484, 2.432, 9.37], [9.157, 10.465, 0.493], [1.153, 1.09, 3.861], [7.995, 0.518, 8.104], [10.364, 4.834, 0.979], [2.772, 5.485, 1.901], [1.903, 3.964, 4.533], [6.16, 1.19, 2.788]], "Na": [[1.283, 9.324, 5.761], [10.087, 3.432, 8.253], [7.644, 5.228, 1.726], [1.023, 2.28, 1.076], [3.593, 1.095, 1.558], [3.247, 7.961, 7.59], [5.697, 3.606, 8.233], [6.863, 2.411, 5.622], [6.481, 9.156, 5.712]], "O": [[0.718, 4.206, 10.263], [9.632, 10.292, 7.667], [3.524, 7.089, 2.487], [2.748, 6.395, 0.214], [0.972, 5.539, 2.13], [5.438, 7.933, 1.256], [10.248, 0.559, 4.72], [1.578, 7.239, 4.245], [7.746, 1.751, 3.716], [0.166, 7.588, 6.618], [5.705, 4.297, 5.16], [6.795, 9.716, 7.905], [8.315, 0.824, 9.872], [8.517, 1.773, 6.916], [7.182, 10.254, 2.625], [3.22, 4.052, 8.642], [8.356, 8.873, 0.562], [7.224, 7.417, 2.809], [5.914, 4.841, 10.34], [3.168, 4.734, 3.566], [3.524, 8.884, 5.194], [9.374, 3.615, 1.714], [1.752, 9.582, 8.205], [7.386, 6.866, 5.795], [2.479, 0.781, 5.095], [0.81, 1.878, 7.027], [9.457, 0.707, 2.03], [4.746, 0.206, 3.2], [1.629, 0.334, 2.377], [7.016, 1.982, 1.255], [6.112, 5.7, 7.616], [0.327, 8.445, 1.901], [4.829, 7.597, 9.469], [5.068, 2.726, 2.62], [4.346, 9.961, 8.623], [4.953, 2.332, 10.392], [6.084, 10.126, 0.097], [0.183, 10.204, 10.438], [3.718, 1.65, 7.759], [7.476, 7.157, 9.142], [8.492, 9.204, 4.63], [10.207, 7.858, 9.21], [1.068, 5.009, 5.722], [9.274, 5.571, 7.78], [1.105, 2.786, 3.605], [5.478, 5.138, 2.299], [2.801, 9.251, 0.336], [9.72, 6.645, 4.013], [9.275, 6.114, 0.623], [2.457, 1.252, 10.1], [5.262, 0.478, 5.861], [2.901, 3.446, 5.938], [3.677, 6.145, 6.236], [3.241, 4.073, 0.824], [1.637, 5.857, 8.272], [6.389, 1.505, 8.453], [5.145, 6.923, 4.425]]}}, "structure_relaxed_by_dft": {"cubic_cell_side_angstrom": 10.589, "positions_angstrom": {"Al": [[3.777, 7.765, 0.582], [7.79, 6.385, 7.457], [2.785, 10.27, 9.403], [0.35, 6.536, 5.307], [4.848, 4.117, 3.655], [5.775, 9.134, 9.249], [8.662, 0.057, 3.682], [2.467, 1.858, 6.523], [4.029, 10.486, 4.716], [10.006, 1.0, 6.457], [5.512, 5.903, 5.853], [5.92, 6.223, 9.35], [1.275, 9.68, 1.227], [5.475, 6.875, 2.695], [8.519, 2.232, 2.161], [0.129, 9.482, 8.758], [8.186, 7.533, 4.287], [3.372, 7.285, 4.476], [8.868, 7.445, 10.278], [2.573, 4.926, 6.977], [0.073, 6.599, 8.038], [0.446, 7.063, 2.834], [2.247, 4.999, 9.829], [6.509, 1.281, 10.283], [6.823, 8.978, 1.525], [5.168, 0.555, 7.565], [5.041, 3.782, 0.951], [3.487, 2.433, 9.362], [9.154, 10.46, 0.495], [1.149, 1.087, 3.854], [7.986, 0.522, 8.099], [10.359, 4.834, 0.979], [2.776, 5.478, 1.897], [1.889, 3.964, 4.531], [6.155, 1.189, 2.789]], "Na": [[1.293, 9.326, 5.769], [10.09, 3.424, 8.24], [7.619, 5.203, 1.698], [1.014, 2.27, 1.059], [3.587, 1.102, 1.549], [3.246, 7.958, 7.584], [5.695, 3.608, 8.241], [6.892, 2.464, 5.627], [6.45, 9.13, 5.708]], "O": [[0.718, 4.212, 10.251], [9.62, 10.276, 7.67], [3.524, 7.085, 2.487], [2.759, 6.387, 0.212], [0.977, 5.537, 2.125], [5.435, 7.924, 1.247], [10.246, 0.543, 4.719], [1.579, 7.231, 4.24], [7.741, 1.745, 3.721], [0.184, 7.589, 6.625], [5.698, 4.301, 5.151], [6.777, 9.713, 7.9], [8.31, 0.822, 9.868], [8.519, 1.77, 6.914], [7.175, 10.247, 2.625], [3.228, 4.053, 8.633], [8.348, 8.872, 0.56], [7.218, 7.413, 2.802], [5.913, 4.832, 10.338], [3.159, 4.724, 3.56], [3.523, 8.882, 5.197], [9.37, 3.615, 1.713], [1.748, 9.571, 8.198], [7.385, 6.848, 5.792], [2.482, 0.787, 5.083], [0.815, 1.86, 7.025], [9.451, 0.704, 2.034], [4.739, 0.199, 3.184], [1.638, 0.332, 2.374], [7.015, 1.993, 1.257], [6.099, 5.704, 7.613], [0.332, 8.439, 1.895], [4.822, 7.6, 9.46], [5.063, 2.717, 2.618], [4.338, 9.966, 8.616], [4.953, 2.33, 10.384], [6.073, 10.131, 0.104], [0.185, 10.194, 10.429], [3.724, 1.653, 7.751], [7.48, 7.138, 9.147], [8.468, 9.198, 4.638], [10.203, 7.842, 9.212], [1.067, 5.015, 5.721], [9.273, 5.559, 7.772], [1.089, 2.783, 3.608], [5.46, 5.132, 2.295], [2.797, 9.248, 0.328], [9.714, 6.648, 4.014], [9.268, 6.117, 0.648], [2.456, 1.256, 10.092], [5.261, 0.483, 5.846], [2.891, 3.446, 5.933], [3.672, 6.148, 6.223], [3.237, 4.063, 0.819], [1.647, 5.857, 8.269], [6.388, 1.508, 8.45], [5.148, 6.931, 4.424]]}}, "run_times": ["melt and quench on the learned potential PET-MAD-S 1.6 (with VASP's single points, to correct its pressure), 6 runs (97 to 101 atoms): 4,642 to 6,395 s each on 4 vCPUs (AMD EPYC, Intel Xeon).", "r²SCAN+rVV10 relaxation in VASP, 6 runs (97 to 101 atoms): 400 to 614 s each on 16 vCPUs (AMD EPYC).", "r²SCAN response to a field in VASP, 4 runs (97 to 101 atoms): 885 to 1,581 s each on 16 vCPUs (AMD EPYC).", "r²SCAN+rVV10 force constants in VASP, 4 runs (97 to 101 atoms): 695 to 1,132 s each on 16 vCPUs (AMD EPYC, Intel Xeon).", "r²SCAN+rVV10 elastic constants in VASP, 6 runs (97 to 101 atoms): 1,272 to 2,320 s each on 16 vCPUs (AMD EPYC, Intel Xeon).", "HSE06 levels in VASP, 4 runs (97 to 101 atoms): 90 to 165 s each on 16 vCPUs (AMD EPYC).", "r²SCAN optical spectrum in VASP, 4 runs (97 to 101 atoms): 432 to 588 s each on 16 vCPUs (AMD EPYC)."]}